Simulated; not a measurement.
{"property": "capture of carriers at a defect's level", "host": "bixbyite In₂O₃", "formula": "In2O3", "space_group": "Ia-3", "defect": "Al on a site of In next to Si on a site of In", "symbol": "Al_In–Si_In", "level": "(+3/+2)", "lies_on": "site 2 of In's 2 kinds (6 O at a mean 2.19 Å in the crystal) and site 2 of In's 2 kinds (6 O at a mean 2.19 Å in the crystal)", "series": ["Capture at the levels of Al_In–Si_In in bixbyite In₂O₃", "Capture at the (+3/+2) level of Al_In in bixbyite In₂O₃, alone and with a neighbouring defect", "Capture at the (+3/+2) level of Si_In in bixbyite In₂O₃, alone and with a neighbouring defect"], "method": "Every value is calculated by DFT, and not measured, in our plane-wave PAW DFT code. Each is under its method's name: the screened hybrid HSE06; DD-r²SCAN, which is r²SCAN with a share of 1/ε∞ = 0.232 of unscreened exact exchange; the middle-range hybrid HISS; or plain r²SCAN, whose gap is too narrow. The cell has 160 sites, on r²SCAN's lattice, with one mean-value k-point and smooth cutoffs centred on 510 eV (HSE06 and HISS) and 540 eV (DD-r²SCAN and r²SCAN). Each charge's start came from a search of many sites, shapes and spins in r²SCAN and HSE06, on an earlier build. HSE06 relaxed those starts. To find two states that a downhill path joins, one charge's structure is then given the other charge and relaxed. Each method relaxed both states at those spins, and followed each along the line through the minima, with closed shells kept unpolarised. Lower electronic states were searched for at both minima's structures, and not at the other points. The points take a looser SCF tolerance than the default, which moved a test's energy by under 0.2 meV. Where the carrier leaves its orbital on the defect, the difference of the two curves is extended as a straight line. Levels have Kumagai and Oba's correction (Phys. Rev. B 89, 195205), and count from that method's own band edges. The ions beyond the cell are added, as a second vibration that a point charge displaces, to the relaxation energies, Huang–Rhys factors, light, barriers and cross-sections. Cross-sections follow Alkauskas, Yan and Van de Walle (Phys. Rev. B 90, 075202), on each method's anharmonic curves. All take HSE06's electron–phonon coupling with the bands within 26 meV of the edge, uncorrected for the cell's charge, and a point charge's Sommerfeld factor at HSE06's harmonic mean mass. That analysis is by our own code. There is no spin–orbit coupling, dispersion term, vibrational entropy or narrowing of the gap by vibrations.", "lab_check": {"result": "This kind missed most of the marks that were set before it was compared with measurements. Only its levels passed. The figures are HSE06's, mostly for Si, Ge and GaN, and no gate oxide or silicon nitride was checked.", "levels": "Passed in HSE06 and DD-r²SCAN, and missed in the other two. 55 of 57 were found, and missed by 0.13 eV on average (10% of the gap), and by up to 0.67. DD-r²SCAN's missed by 0.13, HISS's by 0.18 and r²SCAN's by 0.28. Differences within a host missed by 0.14 eV, which is 90% of their mean size, though those over 0.2 eV had the right sign in 93% of pairs. The only three in oxides (Ga₂O₃ and ZnO) were all about 0.4 eV too shallow (34 to 71% of their depth). HSE06's gaps of GaN and AlN are 8% too narrow, and the other hybrids' 5 to 16% too wide. Oxides' gaps may be further off.", "relaxation_energies": "Missed. 20 were too large by 0.17 eV on average (53% of the measured mean), as an offset and not a factor, and the other hybrids' were larger still. In GaN about 0.07 eV of that comes from how the measured ones are defined. Changes within a host were good to 28%, and those over 0.1 eV had the right sign in 96% of pairs. Ten phonon energies were 37% too low, largely as they leave out the ions beyond the cell.", "light": "Missed. All 16 energies were too low, by 0.45 eV on average (17%; DD-r²SCAN's missed by 12% and HISS's by 11%) and by up to 1.3 in ZnO, though changes over 0.2 eV within a host all had the right sign. Ten widths in GaN were within 11% on average, but their order was unreliable.", "cross_sections": "Missed badly. 30 of 44 got a value. The 16 that release under three times their relaxation energy were off by a median factor of 10, and by up to 10⁵. The other 14 were off by a median factor of about 6,000, and by up to 10¹⁰ or more, nearly all too low, as were all 7 at attractive centres.", "barriers": "Missed. The cross-sections' own had a value for only 11, which missed by 0.02 eV on average, or as much as their size. Of the 16 classical barriers on the curves, 8 were under 0.1 eV, and the rest were 0.12 to 2.3 eV. So a high barrier or a small cross-section here doesn't show that the real capture is slow."}, "known_error": "A random sample, of 69 levels of 25 defects, was repeated in HSE06 in a cell about twice as large, at one k-point. In gaps over 2 eV the levels moved by 0.3% of the gap on average, the relaxation energies by 1.5% of their mean and the barriers by 5% of theirs. In narrower gaps those were 1.3%, 7% and 27%, the last mostly in a few cases. Cross-sections typically moved under twofold, but at worst by over 10⁵ (in Ge). By the later, fuller set of those repeats, about one in nine distances between the minima, and one in seven Huang–Rhys factors, moved by 10% or more. Searching 26 crossings in all coordinates changed their barriers by about 20% of their mean, and lowered 5 by over 0.1 eV. In a small cell, VASP's HSE06 repeated 172 sums of the two relaxation energies to 0.3% of their mean in the wider gaps, and to 0.5% in the narrower. In one more it ended in another electronic state, and was 55% higher. A barrier that rests on an extended curve is rough. Searching 61 defects again, with three times the random moves, found a lower state at 7 of their 183 stable charges (4%).", "definitions": "Q is the mass-weighted distance along the straight line from the higher charge's minimum (x = 0) to the lower's (x = 1). A charge's relaxation energy is its energy at the other's structure above its own minimum. Its phonon energy is from the cell's curvature along Q about that minimum, and its Huang–Rhys factor counts the phonons in its relaxation. A barrier on the curves is the least classical energy at which the two states meet, with the carrier at its band's edge. Tunnelling or a crossing off the line can make a real activation energy far lower, and a repulsive centre's field adds to it. Marcus's is (released − λ)²/4λ, for the mean relaxation energy λ, where the two are within twofold. A capture is inverted if it releases more than the final charge's relaxation energy. Light's energies are vertical ones, between the level and that band's edge. They're given where they lie in the gap and both charges keep the carrier on the defect, and don't show that it glows. A width is at half height, for a Gaussian. It takes one vibration along the line for all those in the cell, and so is narrower than they would give wherever soft and stiff ones both take part. A cross-section is for direct capture by many phonons alone, into one final structure, and is the coefficient over √(3kT/m), with the density-of-states mass. It leaves out capture through excited or hydrogen-like states, other vibrations, Auger capture and light, so a real one can be far larger. The carrier is taken to be in its band, though many oxides trap holes by themselves. A host's atom between the sites, with an empty site beside it, has sometimes just swung aside by about 1 Å, with its bonds whole. A small v is a vacancy.", "notes_with_values_in_HSE06_unless_they_name_another_method": ["In this host HSE06 traps a hole with no defect, about 0.12 eV from its band's edge. So a defect binds one only by as much as its level is deeper than that.", "Some of these results are doubtful; see the notes after them."], "band_gap_eV": {"HSE06": 2.6, "DD-r²SCAN": 3.52, "HISS": 3.55, "r²SCAN": 1.67}, "level_above_valence_band_eV": {"HSE06": 0.23, "DD-r²SCAN": 0.79, "HISS": 0.72, "r²SCAN": -0.4}, "distance_between_the_minima_u½Å": {"HSE06": 3.36, "DD-r²SCAN": 3.17, "HISS": 3.27, "r²SCAN": 3.2}, "longest_move_of_an_atom_Å": {"HSE06": 0.27, "DD-r²SCAN": 0.17, "HISS": 0.16, "r²SCAN": 0.27}, "part_of_each_relaxation_energy_from_ions_beyond_the_cell_eV": 0.22, "states": [{"charge": 3, "net_spin_μB": 2, "structure_in_HSE06": "One Al lies 0.30 Å from a 6-fold site of In, with 5 O at 1.84 to 1.92 Å. One Si lies 0.37 Å from a 6-fold site of In, with 4 O at 1.65 to 1.66 Å. Those two atoms are 3.87 Å apart. Of the host's other atoms, these have drawn apart: In–O from 2.14 to 2.91 Å.", "relaxation_is_a_rough_one_from_an_extended_curve_in": "HSE06 and r²SCAN", "relaxation_energy_eV": {"HSE06": 0.98, "DD-r²SCAN": 1.1, "HISS": 1.21, "r²SCAN": 0.69}, "phonon_energy_meV": {"HSE06": 24, "DD-r²SCAN": 27, "HISS": 28, "r²SCAN": 20}, "Huang_Rhys_factor": {"HSE06": 34.0, "DD-r²SCAN": 35.0, "HISS": 39.0, "r²SCAN": 27.0}}, {"charge": 2, "net_spin_μB": 1, "structure_in_HSE06": "One Al lies on a 6-fold site of In, with 5 O at 1.84 to 1.93 Å. One Si lies 0.33 Å from a 6-fold site of In, with 4 O at 1.66 to 1.69 Å. Those two atoms are 3.89 Å apart.", "relaxation_energy_eV": {"HSE06": 1.22, "DD-r²SCAN": 1.22, "HISS": 1.31, "r²SCAN": 0.88}, "phonon_energy_meV": {"HSE06": 28, "DD-r²SCAN": 30, "HISS": 30, "r²SCAN": 26}, "Huang_Rhys_factor": {"HSE06": 39.0, "DD-r²SCAN": 37.0, "HISS": 39.0, "r²SCAN": 29.0}}], "electron_capture": {"reaction": "Al_In–Si_In(+3) + e⁻ → Al_In–Si_In(+2)", "centre": "attractive", "energy_released_eV": {"HSE06": 2.38, "DD-r²SCAN": 2.73, "HISS": 2.82, "r²SCAN": 2.07}, "barrier_rests_on_an_extended_curve_in": "HSE06, DD-r²SCAN, HISS and r²SCAN", "Marcus's_barrier_eV": {"HSE06": 0.37, "DD-r²SCAN": 0.53, "HISS": 0.49, "r²SCAN": 0.52}, "emitted_light_eV": {"HSE06": 1.16, "DD-r²SCAN": 1.51, "HISS": 1.52, "r²SCAN": 1.19}, "its_width_at_0_K_eV": {"HSE06": 0.48, "DD-r²SCAN": 0.49, "HISS": 0.51, "r²SCAN": 0.4}, "doubts_on_the_cross_section": "An attractive centre often captures much faster through its hydrogen-like states.", "direct_multiphonon_cross_section_at_300_K_cm²": {"HSE06": 4.6e-19, "DD-r²SCAN": 3.2e-21, "HISS": 5.7e-21, "r²SCAN": 9.8e-21}, "its_range_among_the_hybrids_in_decades": 2.2, "in_HSE06": {"coupling_eV_per_u½Å": 0.0048, "coupling_taken_at": "Al_In–Si_In(+3)", "Sommerfeld_factor_at_300_K": 22.0, "coefficient_at_300_K_cm³_per_s": 1.2e-11, "cross_section_cm²": {"150 K": 4.7e-20, "450 K": 2.1e-18}, "its_activation_energy_near_300_K_eV": 0.1}}, "hole_capture": {"reaction": "Al_In–Si_In(+2) + h⁺ → Al_In–Si_In(+3)", "centre": "repulsive", "energy_released_eV": {"HSE06": 0.23, "DD-r²SCAN": 0.79, "HISS": 0.72, "r²SCAN": -0.4}, "barrier_rests_on_an_extended_curve_in": "r²SCAN", "barrier_on_the_curves_eV": {"DD-r²SCAN": 0.03, "HISS": 0.05}, "Marcus's_barrier_eV": {"HSE06": 0.17, "DD-r²SCAN": 0.03, "HISS": 0.06, "r²SCAN": 0.45}, "absorbed_light_that_frees_the_carrier_eV": {"HSE06": 1.44, "DD-r²SCAN": 2.01, "HISS": 2.03, "r²SCAN": 0.48}, "doubts_on_the_cross_section": "A point charge overstates the repulsion of so heavy or weakly screened a carrier.", "direct_multiphonon_cross_section_at_300_K_cm²": {"HSE06": "under 1e-24", "DD-r²SCAN": "under 1e-24", "HISS": "under 1e-24", "r²SCAN": "under 1e-24"}, "in_HSE06": {"coupling_eV_per_u½Å": 0.0085, "coupling_taken_at": "Al_In–Si_In(+3)", "Sommerfeld_factor_at_300_K": 2.3e-10}}, "agreement_between_methods": {"the_level_lies": {"in the gap's lower half": "HSE06, DD-r²SCAN and HISS", "outside the gap": "r²SCAN"}, "the_lower_barrier_on_the_curves_is": {"the hole's": "HSE06, DD-r²SCAN and HISS", "neither, within 0.05 eV or both too high": "r²SCAN"}, "the_electron's_capture_is": {"inverted": "HSE06, DD-r²SCAN, HISS and r²SCAN"}, "the_hole's_capture_is": {"not inverted": "HSE06, DD-r²SCAN, HISS and r²SCAN"}, "range_of_λ_among_the_hybrids_as_percent_of_its_mean": 14}, "atoms_in_HSE06": {"orbital_that_takes_the_carrier": "By Löwdin's projections at x = 0.5 and one k-point, which can make like atoms differ, it has 68% on O10 (mostly p) and 13% on O2 (mostly p), and 3% on the half of the atoms that is furthest from the defect.", "bonds_and_near_distances_that_change_most_Å_from_+3_to_+2": ["O2–O10 2.43 → 2.71", "In1–O10 2.250 → 2.100", "In3–O2 2.439 → 2.295", "In2–O10 2.232 → 2.089", "In2–O1 2.306 → 2.426", "O4–In4 2.482 → 2.395", "In5–O12 2.165 → 2.240"], "columns": "atom | place at x = 0, in Å from the defect's middle | move to x = 1, in Å | moments at x = 0 and 1, in μB | Bader charges likewise", "nearest_atoms": ["Al1 | -0.10 -1.38 1.35 | 0.01 0.01 0.00 | 0.01 0.01 | 2.57 2.57", "Si1 | 0.10 1.38 -1.35 | 0.11 -0.02 -0.06 | 0.01 0.00 | 3.28 3.27", "O1 | -1.01 0.59 -0.41 | 0.15 0.01 0.02 | 0.04 0.09 | -1.52 -1.50", "O2 | 1.10 0.40 -2.25 | 0.26 0.08 -0.02 | 0.19 0.01 | -1.44 -1.53", "O3 | -0.77 2.43 -2.30 | 0.09 0.01 -0.01 | 0.00 0.00 | -1.52 -1.53", "O4 | 1.14 2.33 -0.45 | 0.07 0.04 -0.02 | 0.01 0.00 | -1.52 -1.51", "O5 | 1.36 -2.08 2.19 | -0.02 -0.02 0.02 | 0.15 0.10 | -1.37 -1.41", "O6 | -0.79 0.03 2.41 | 0.00 0.00 0.01 | 0.00 0.00 | -1.44 -1.43", "O7 | 1.34 -0.50 0.46 | -0.02 0.04 -0.01 | 0.75 0.77 | -0.93 -0.92", "O8 | -1.25 -2.56 2.33 | -0.01 0.01 0.00 | 0.01 0.00 | -1.42 -1.42", "O9 | -0.78 -2.29 -0.20 | 0.01 -0.01 0.00 | 0.00 0.00 | -1.43 -1.44", "O10 | -1.09 -0.31 -3.04 | -0.06 0.03 0.04 | 0.74 0.00 | -0.83 -1.30", "In1 | -2.38 1.43 -3.62 | 0.05 -0.10 0.01 | 0.01 0.00 | 1.99 1.98", "In2 | -2.25 -1.13 -1.32 | 0.05 -0.01 -0.10 | 0.01 0.00 | 1.99 1.97", "In3 | 2.65 -1.22 -1.30 | 0.00 0.06 -0.04 | 0.01 0.00 | 1.98 1.98", "In4 | 2.78 3.91 -1.42 | 0.00 0.00 0.01 | 0.00 0.00 | 1.98 1.98", "In5 | 0.57 -1.23 -3.98 | -0.11 0.06 0.05 | 0.00 0.00 | 1.99 1.98", "O11 | -0.98 -2.15 -5.07 | -0.01 -0.03 -0.04 | 0.02 0.00 | -1.30 -1.31", "O12 | 1.80 -2.59 -5.13 | -0.04 0.03 0.03 | 0.00 0.00 | -1.30 -1.30"]}, "curves_in_HSE06": {"columns": "x | Q in u½Å | the cell's energy in eV above its own minimum, of Al_In–Si_In(+3) | of Al_In–Si_In(+2). Brackets mark a point that the curve leaves out, as one charge's electrons are changing their state there or before it, and a dash one that wasn't obtained.", "points": ["-1.76 | -5.91 | 2.603 | –", "-1.30 | -4.36 | 1.403 | –", "-0.85 | -2.87 | 0.603 | –", "-0.42 | -1.41 | 0.144 | (1.601)", "0.00 | 0.00 | 0.000 | 0.995", "0.25 | 0.84 | 0.050 | 0.572", "0.50 | 1.68 | 0.197 | 0.258", "0.75 | 2.52 | 0.430 | 0.066", "1.00 | 3.36 | (0.696) | 0.000", "1.37 | 4.59 | (0.913) | 0.147", "1.74 | 5.83 | – | 0.611", "2.10 | 7.07 | – | 1.413", "2.48 | 8.33 | – | 2.616"]}, "host_crystal": {"primitive_cell_Å": ["5.0785 5.0785 5.0785", "5.0785 -5.0785 -5.0785", "-5.0785 5.0785 -5.0785"], "supercell_matrix": [[-1, 1, 0], [-1, -1, -2], [-1, -2, -1]], "nearest_image_Å": 14.4, "means_over_directions_in_r²SCAN": {"optical_permittivity": 4.31, "static_permittivity": 10.5, "mean_longitudinal_optical_phonon_meV": 70}, "masses_of_one_band_and_valley_in_HSE06": {"electron": {"density_of_states": 0.22, "harmonic_mean": 0.22}, "hole": {"density_of_states": 5.0, "harmonic_mean": 4.4}}}, "notes_on_the_results": {"notes_with_values_in_HSE06_unless_they_name_another_method": ["The search for starts, in HSE06 or r²SCAN, met a state well under its own lowest Al_In–Si_In(+3), at this charge or another, in which the host had rearranged further or another defect had formed. That state wasn't taken as a start.", "The search for starts, in HSE06 or r²SCAN, met a state well under its own lowest Al_In–Si_In(+2), at this charge or another, in which the host had rearranged further or another defect had formed. That state wasn't taken as a start.", "In r²SCAN the level lies outside the gap, so one of the two charges would give up its carrier to a band.", "With no defect, this host traps two holes in HSE06 as an O–O bond, and this level is little deeper than that, if at all. "]}, "run_times": ["HSE06 relaxation and search for lower electronic states in our DFT code, 3 runs (160 atoms): 32 to 48 s each on one H100.", "HSE06 in our DFT code: both charges' relaxations, the points of both curves, and the searches for lower electronic states (160 atoms): 264 s on one H100.", "HSE06 relaxation of the perfect supercell, and band edges in the primitive cell, in our DFT code (160 atoms): 18 s on one H200.", "HSE06 electron–phonon couplings with the band edges in our DFT code (160 atoms): 325 s on one H100.", "DD-r²SCAN in our DFT code: both charges' relaxations, the points of both curves, and the searches for lower electronic states (160 atoms): 373 s on one H100.", "DD-r²SCAN relaxation of the perfect supercell, and band edges in the primitive cell, in our DFT code (160 atoms): 17 s on one H100.", "HISS in our DFT code: both charges' relaxations, the points of both curves, and the searches for lower electronic states (160 atoms): 408 s on one H100.", "HISS relaxation of the perfect supercell, and band edges in the primitive cell, in our DFT code (160 atoms): 38 s on one H200.", "r²SCAN in our DFT code: both charges' relaxations, the points of both curves, and the searches for lower electronic states (160 atoms): 1,470 s on 32 vCPUs (Intel Xeon 6975P-C).", "r²SCAN relaxation of the perfect supercell, and band edges in the primitive cell, in our DFT code (160 atoms): 28 s on 32 vCPUs (AMD EPYC)."]}